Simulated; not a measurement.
{"formula": "BaCd2(AsO4)2", "space_group": "R-3", "property": "spin–orbit splittings at the band edges", "method": {"name": "r²SCAN with spin–orbit coupling", "program": "dft", "known_error": "In our tests on 11 semiconductors with no atom heavier than tellurium, r²SCAN's split-off energies were typically 5% under the measured ones (in Carrier and Wei, arXiv:cond-mat/0403409), while its gaps are usually too narrow, and its spin splittings have had only one test against measurement (Sakano et al., arXiv:1205.3005)."}, "notes": ["The bands, and so the gap, were made self-consistent with spin–orbit coupling, with no atom moved.", "The crystal has an inversion, which with time reversal keeps every level twofold, so no band's spins are split.", "The remaining notes are on the crystal's structure and ground state.", "The gap in r²SCAN is typically 20 to 30% too narrow, by our tests."], "values": {"r²SCAN_gap_without_the_coupling_eV": 2.68, "r²SCAN_gap_with_the_coupling_eV": 2.66, "valence_top_at": "Γ", "conduction_bottom_at": "Γ", "valence_spin_splitting_meV": 0, "valence_spin_splitting_coefficient_α_eV_Å": 0, "conduction_spin_splitting_meV": 0, "conduction_spin_splitting_coefficient_α_eV_Å": 0}, "structure": {"cell": {"a": 5.321, "c": 22.345}, "sites": [["Ba", "3a", 0, 0, 0], ["Cd", "6c", 0, 0, 0.1824], ["As", "6c", 0, 0, 0.4162], ["O", "6c", 0, 0, 0.342], ["O", "18f", 0.0098, 0.3874, 0.2252]], "relaxed_in": "r²SCAN", "starting_structure": "a calculated one, made by putting other elements into a structure from the Materials Project or the Crystallography Open Database and relaxing it with the learned potential PET-OMat"}, "ground_state": {"method": "r²SCAN", "program": "dft", "energy_above_hull_meV_per_atom": 6, "magnetic_order": "none"}, "notes_on_the_results": {"notes": ["Without the coupling, neither edge is a threefold level that lies clear of the other bands, so no split-off energy is given."]}, "run_times": {"this_property": ["r²SCAN+SOC single point with band energies (13 atoms, 49 k-points, with a search for the band edges over many further k-points): 8 s on 16 vCPUs (AMD EPYC)."]}}